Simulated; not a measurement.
{"formula": "Cu4MnCl6F", "space_group": "F-43m", "property": "Bader charges", "method": {"name": "r²SCAN+U (U = 1.7 eV on Mn), with Bader's analysis of the density", "program": "our DFT code", "known_error": "In our tests on over 100 crystals, our DFT code's and VASP's mean charges of an element differed by 0.01 e in the median, and by about 0.3 e at most, in perchlorates, where our DFT code's match a calculation with all the electrons."}, "notes": ["A Bader charge is not an oxidation state: in a salt it's usually smaller, and in an alloy it also counts how the atoms share the space.", "Our own script averages the atoms' charges, and gives any maximum of the density on a bond between two like atoms of a non-metal or metalloid to those atoms.", "Electrons between the atoms, as in an electride, count as an atom's unless the density has a maximum there.", "The remaining notes are on the crystal's structure and ground state.", "r²SCAN binds monovalent Cu in halides too weakly against divalent Cu and the metal, by 0.3 to 0.5 eV for each Cu atom in our tests against measurement. So it makes the real CuCl, CuBr and CuI unstable, and halides with less Cu too stable.", "r²SCAN+U can choose the wrong magnetic order, or give one to a crystal that really has none."], "caution": "The crystal's structure or ground state is in some doubt; see the notes after the results.", "structure": {"cell": {"a": 10.232}, "sites": [["Cu", "16e", 0.3706, 0.3706, 0.3706], ["Mn", "4a", 0, 0, 0], ["Cl", "24f", 0.2447, 0, 0], ["F", "4c", 0.25, 0.25, 0.25]], "relaxed_in": "r²SCAN+U (U = 1.7 eV on Mn)", "starting_structure": "a calculated one, made by putting other elements into a structure from the Materials Project or the Crystallography Open Database and relaxing it with the learned potential PET-OMat"}, "values": {"mean_charges_e": {"Cu": 0.8, "Mn": 1.47, "Cl": -0.65, "F": -0.78}, "mean_basin_volumes_Å3": {"Cu": 14.2, "Mn": 11.0, "Cl": 27.7, "F": 13.4}}, "ground_state": {"method": "r²SCAN+U", "program": "our DFT code", "energy_above_hull_meV_per_atom": 113, "magnetic_order": "ferromagnetic"}, "notes_on_the_results": {"notes": ["The basins leave out 8% of the cell, where the density is under 0.001 electrons per bohr³.", "The remaining notes are on the crystal's structure and ground state.", "The Mn ions lie on a symmetry axis and, by a rough count from the net moment, may have their d level partly filled. Uniform strains that split it led to no clearly lower state, but no run started from a Jahn–Teller distortion that alternates from ion to ion. So r²SCAN+U could have missed a gap that needs such a distortion, or an order of the orbitals or charges.", "The ground state's Fermi level lies less than 0.1 eV below a gap of about 1.8 eV, with 1 hole between them for every 12 atoms.", "The crystal comes out as a metal with its U, which suits insulators: a U favours moments, and an order of charges or orbitals that would open a gap can be missed."]}, "run_times": {"this_property": ["Our DFT code, r²SCAN+U single point with Bader charges (12 atoms, 8×8×8 k-mesh, spin-polarised): 44 s on 16 vCPUs (Intel Xeon)."]}}